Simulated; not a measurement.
{"formula": "V12Sn3As", "space_group": "Pmmm", "property": "Bader charges", "method": {"name": "r²SCAN, with Bader's analysis of the density", "program": "our DFT code", "known_error": "In our tests on over 100 crystals, our DFT code's and VASP's mean charges of an element differed by 0.01 e in the median, and by about 0.3 e at most, in perchlorates, where our DFT code's match a calculation with all the electrons."}, "notes": ["A Bader charge is not an oxidation state: in a salt it's usually smaller, and in an alloy it also counts how the atoms share the space.", "Our own script averages the atoms' charges, and gives any maximum of the density on a bond between two like atoms of a non-metal or metalloid to those atoms.", "Electrons between the atoms, as in an electride, count as an atom's unless the density has a maximum there.", "The values leave out spin–orbit coupling.", "The remaining notes are on the crystal's structure and ground state.", "r²SCAN can give a metal moments that are too large, or that the real one lacks, and can choose the wrong order."], "structure": {"cell": {"a": 4.895, "b": 4.897, "c": 9.804}, "sites": [["V", "2i", 0.2492, 0, 0], ["V", "2j", 0.2637, 0, 0.5], ["V", "2r", 0, 0.5, 0.1265], ["V", "2r", 0, 0.5, 0.3819], ["V", "4v", 0.5, 0.2572, 0.262], ["Sn", "1f", 0.5, 0.5, 0], ["Sn", "2q", 0, 0, 0.2525], ["As", "1h", 0.5, 0.5, 0.5]], "relaxed_in": "r²SCAN", "starting_structure": "a calculated one, made by putting other elements into a structure from the Materials Project or the Crystallography Open Database and relaxing it with the learned potential PET-OMat"}, "values": {"mean_charges_e": {"V": 0.43, "Sn": -1.24, "As": -1.45}, "mean_basin_volumes_Å3": {"V": 12.5, "Sn": 21.9, "As": 19.3}}, "ground_state": {"method": "r²SCAN", "program": "our DFT code", "energy_above_hull_meV_per_atom": 36, "magnetic_order": "antiferromagnetic"}, "run_times": {"this_property": ["Our DFT code, r²SCAN single point with Bader charges (32 atoms, 192 k-points, spin-polarised): 4.4 min on 16 vCPUs (AMD EPYC)."]}}